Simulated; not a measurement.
{"property": "hyperfine couplings of a paramagnetic defect, as ESR and ENDOR would see them", "host": "silicon", "formula": "Si", "defect": "an interstitial Fe next to an interstitial H", "symbol": "Fe_i–H_i", "charge": 2, "spin_S": "3/2", "method": "Every coupling is calculated by DFT, and not measured, in the plane-wave PAW program VASP 6.6.1 (a patched build), with the tensors as in Szász, Hornos, Marsman and Gali (Phys. Rev. B 88, 075202). Each is under its method's name: the screened hybrid HSE06; DD-PBE0, an unscreened hybrid with a share of 1/ε∞ = 0.089 of exact exchange (with ε∞ from HSE06 in our DFT code); the meta-GGA r²SCAN; or the GGA PBEsol. With less exact exchange a trapped carrier tends to spread further. The cell has 216 sites, on r²SCAN's lattice from our DFT code, with the Γ point alone, a cutoff of 400 eV and the PAW files Fe_pv, H and Si_GW. The starting structure and the spin came from an earlier search over sites, shapes and spins, in r²SCAN and HSE06 in our DFT code. HSE06 relaxed it at that spin, aiming at forces under 0.05 eV/Å. Each method was then made self-consistent at that one structure and spin, from HSE06's orbitals. To show the one k-point's error, which is probably smaller in the hybrids, PBEsol was also run on a 2×2×2 Monkhorst–Pack mesh. The contact term includes VASP's perturbative term for the core's polarisation at Fe, which VASP finds with a GGA's potential in every method. It leaves out the frozen core's polarisation at Si. No zero-field splitting is given, since this method can't give one for spins on heavier atoms or on separate anions. The calculation is scalar-relativistic, with no spin–orbit coupling, and so has no g shift and no orbital term. It has no vibrations either. Nuclear spins, moments and abundances are from EasySpin's table, after Stone (IAEA INDC(NDS)-0658 and 0650).", "lab_check": "For transition-metal guests' own nuclei, the method missed its check against 28 measured couplings: HSE06's median error in a coupling's size was 39%, with 8 within 30%. DD-PBE0's was 39%, r²SCAN's 51% and PBEsol's 48%. Even the 16 d³ and d⁵ ions of V to Fe, which have little orbital moment, were all too small in size in HSE06, by 30 to 57%. The 5 d⁷ and d⁸ ions of Co, Ni and Cu, whose orbital term is left out, were all too large, by 15 to 216%. For nuclei other than transition-metal guests' own, the method passed its check against 73 measured couplings of 45 centres: HSE06's median error in a coupling's size was 7%, with 65 within 30%. DD-PBE0's was 7%, r²SCAN's 10% and PBEsol's 19%. HSE06's median error in 16 measured quadrupole couplings' sizes was 8%, and 58 of 71 centres had the point group of their source's model. Signs weren't checked, and many of the measured values were read from abstracts or from others' tables. Another 8 measured centres have no finished calculation.", "known_error": "In tests in HSE06 on a few centres, the largest coupling of the atom with the most spin changed by up to 7% in a cell twice as large (5 centres, in SiC, AlN, Si₃N₄ and HfO₂), by up to 3% with a higher cutoff and finer grids (9 centres), and by under 1% when relaxed further (10). In the first two of those tests, weaker couplings changed by up to 11% and 6%. All of those were at the Γ point. For five more centres in smaller cells of InGaZnO₄, In₂O₃ and ZnO, three of them at a mean-value point, the higher cutoff and finer grids changed none by over 4%. In narrower gaps the spin reaches further, and the errors are larger: for Se⁺ in Si, in PBEsol, 512 sites on a mesh changed the nearest Si's coupling by about 20%, and a weaker one by over a factor of two. Each PAW file was tested on a few small radicals or free ions, against all-electron X2C in PySCF in the same functional, with the coupling's operator by our own code. Each isotope below has VASP's error in a for the worst test with s-like spin, and for the worst with pure p or d spin, whose a comes from polarisation alone, where there was such a test. Those errors are percentages of the all-electron HSE06 value, and a positive one lies on the side away from zero. With p or d spin, much of r²SCAN's and PBEsol's difference from HSE06 in a is this error in the core's treatment, so b and the atoms' spins compare the functionals more fairly. The field gradients weren't tested in that way. Quadrupole couplings of B, Zn, Ga, Ge and In may be somewhat off. Searching 47 defects again, with three times the random moves, found a state that was over 0.1 eV lower at 5 of their 154 stable charges (3%), all in oxides.", "definitions": "Couplings are for H = S·A·I, with the state's whole spin S, and include the sign of the isotope's magnetic moment. The isotropic part a is the contact term. The axial part b is half of the dipolar principal value of largest size, so an axial tensor has a + 2b along its axis and a − b across it. At g = 2, 28.0 MHz splits a line by 1 mT. Vzz is the electric field gradient's principal value of largest size, and η is |Vxx − Vyy|/|Vzz|. In the methods other than HSE06, b and Vzz are from the principal values whose axes lie nearest to HSE06's. An atom's spin is the net spin, in electrons, of all the space that is nearer to it than to any other atom, so a vacancy's is shared among its neighbours. The parts by angular momentum are those within its PAW sphere, which misses much of a diffuse orbital and can take in some of a neighbour's. Places are in Å from the defect's middle. They and the axes are in the Cartesian frame of the primitive cell below. A small v is a vacancy.", "notes": ["Spin lies in the d shell of Fe. Except in high-spin d⁵ and octahedral d³, the missing orbital term can change its couplings by up to a factor of three, or even their sign."], "structure_in_HSE06": {"in_words": "One H lies between the sites, with 2 Si at 1.59 to 1.60 Å. One Fe lies between the sites, with 10 Si at 2.42 to 2.81 Å. Those two atoms are 3.39 Å apart. Of the host's other atoms, these have drawn apart: Si–Si from 2.36 to 3.17 Å.", "atoms_as_element_x_y_z_spin": ["H 0.38 -1.60 -0.40 0.00", "Fe -0.38 1.60 0.40 2.78", "Si -0.60 -0.85 0.61 0.01", "Si 1.23 -2.68 -1.22 0.00", "Si -1.75 3.05 1.77 0.04", "Si 1.02 3.04 -1.01 0.04", "Si -1.86 0.31 -1.08 0.02", "Si 1.10 0.31 1.87 0.02", "Si -0.36 1.66 3.16 -0.01", "Si 2.39 1.63 0.38 -0.01", "Si -3.15 1.66 0.37 -0.01", "Si -0.37 1.63 -2.38 -0.01", "Si -0.36 4.41 0.38 -0.01", "Si 2.44 -1.08 -2.42 0.00", "Si -0.38 -3.88 -2.40 0.00", "Si 2.42 -3.88 0.40 0.00", "Si -1.78 -2.48 1.80 0.01"]}, "spin_on_all_atoms_by_element": {"HSE06": {"Fe": 2.78, "H": 0.0, "Si": 0.22}, "DD-PBE0": {"Fe": 2.5, "H": 0.0, "Si": 0.49}, "r²SCAN": {"Fe": 2.54, "H": 0.0, "Si": 0.46}, "PBEsol": {"Fe": 2.0, "H": 0.0, "Si": 1.01}, "PBEsol on the mesh": {"Fe": 2.14, "H": 0.0, "Si": 0.86}}, "isotopes": {"⁵⁷Fe": {"I": "1/2", "γ/2π_MHz/T": 1.379, "natural_abundance_percent": 2.119, "tests_on_radicals": {"with pure d spin": {"all_electron_a_in_HSE06_MHz": -40.0, "VASP's_error_percent": {"HSE06": -3, "r²SCAN": 23, "PBEsol": 2}}}}, "¹H": {"I": "1/2", "γ/2π_MHz/T": 42.577, "natural_abundance_percent": 99.9885, "tests_on_radicals": {"with s-like spin": {"all_electron_a_in_HSE06_MHz": 1440, "VASP's_error_percent": {"HSE06": 0, "r²SCAN": 1, "PBEsol": 0}}}}, "²⁹Si": {"I": "1/2", "γ/2π_MHz/T": -8.465, "natural_abundance_percent": 4.6832, "tests_on_radicals": {"with s-like spin": {"all_electron_a_in_HSE06_MHz": -416, "VASP's_error_percent": {"HSE06": 1, "r²SCAN": -5, "PBEsol": 2}}, "with pure p spin": {"all_electron_a_in_HSE06_MHz": -145, "VASP's_error_percent": {"HSE06": 3, "r²SCAN": -15, "PBEsol": 8}}, "VASP's_error_in_b_in_HSE06_percent": -1}}}, "about_the_shells": "No symmetry was imposed on the runs. The approximate point group has those of the crystal's operations that keep the nearby atoms within 0.07 Å (0.2 Å in a flexible network, if its bonds match), and the main spins and their couplings within 15%, in HSE06 or on a mesh if one was run. Spins and tensors are averaged over it, since the supercell and its k-point often have less symmetry than the defect. Where they split like nuclei by more than that, the group found is too low. A shell is the nuclei of one element that lie about as far from the defect's middle and whose principal values match within about 5% of the largest, by symmetry or by chance. Its values are their mean, and its place, neighbours and axis are those of one of them. Only the defect's own atoms, those with the most spin and the most strongly coupled are given, and none that lies nearly as close to the defect's image in the next cell. The values are for one frozen structure, whose spin can be gathered on fewer atoms than ESR finds. A real centre that hops or tunnels between like distortions shows their average, and one on another of the host's sites may differ.", "approximate_point_group": "Cs", "shells": [{"nucleus": "⁵⁷Fe", "count": 1, "role": "the defect's own and the one with the most spin in HSE06", "place_Å": "-0.38 1.60 0.40", "neighbours": "10 Si at 2.42 to 2.81 Å", "spin_on_each_atom": {"HSE06": 2.78, "DD-PBE0": 2.505, "r²SCAN": 2.544, "PBEsol": 1.998, "PBEsol on the mesh": 2.136}, "spin_in_its_sphere_in_HSE06": {"s": 0.016, "p": 0.015, "d": 2.718}, "isotropic_a_MHz": {"HSE06": -14.6, "DD-PBE0": -12.9, "r²SCAN": -9.95, "PBEsol": -10.6, "PBEsol on the mesh": -10.8}, "core's_part_of_a_in_HSE06_MHz": -30.1, "axial_b_MHz": {"HSE06": -1.76, "DD-PBE0": -1.67, "r²SCAN": -1.28, "PBEsol": -0.07, "PBEsol on the mesh": -0.74}, "principal_values_in_HSE06_MHz": [-18.1, -14.3, -11.4]}, {"nucleus": "¹H", "count": 1, "role": "the defect's own", "place_Å": "0.38 -1.60 -0.40", "from_the_nearest_atom_with_the_most_spin_Å": 3.39, "neighbours": "2 Si at 1.59 to 1.60 Å", "spin_on_each_atom": {"HSE06": 0.004, "DD-PBE0": 0.004, "r²SCAN": 0.002, "PBEsol": -0.004, "PBEsol on the mesh": 0.002}, "isotropic_a_MHz": {"HSE06": -0.59, "DD-PBE0": -0.01, "r²SCAN": 0.44, "PBEsol": 0.99, "PBEsol on the mesh": 0.33}, "axial_b_MHz": {"HSE06": 1.68, "DD-PBE0": 1.5, "r²SCAN": 1.48, "PBEsol": 1.18, "PBEsol on the mesh": 1.33}, "principal_values_in_HSE06_MHz": [2.77, -2.48, -2.05], "axis_of_b_in_HSE06": "-0.24 0.94 0.24"}, {"nucleus": "²⁹Si", "count": 1, "caution": "Some of these results are doubtful; see the notes after them.", "place_Å": "-0.60 -0.85 0.61", "from_the_nearest_atom_with_the_most_spin_Å": 2.47, "neighbours": "1 H at 1.59 Å, 3 Si at 2.34 to 2.41 Å and 1 Fe at 2.47 Å", "spin_on_each_atom": {"HSE06": 0.007, "DD-PBE0": 0.017, "r²SCAN": 0.008, "PBEsol": -0.012, "PBEsol on the mesh": 0.007}, "spin_in_its_sphere_in_HSE06": {"s": 0.002, "p": 0.006, "d": -0.001}, "isotropic_a_MHz": {"HSE06": -6.13, "DD-PBE0": -5.74, "r²SCAN": -6.48, "PBEsol": -1.5, "PBEsol on the mesh": -4.58}, "axial_b_MHz": {"HSE06": -3.08, "DD-PBE0": -3.77, "r²SCAN": -3.87, "PBEsol": -2.37, "PBEsol on the mesh": -2.82}, "principal_values_in_HSE06_MHz": [-12.3, -4.23, -1.87], "axis_of_b_in_HSE06": "0.71 0.00 0.71", "notes_on_the_results": {"caution": ["Between the one k-point and the mesh, PBEsol differs by over a third in this shell's largest hyperfine coupling, so every method is rough there."]}}, {"nucleus": "²⁹Si", "count": 2, "place_Å": "-3.15 1.66 0.37", "from_the_nearest_atom_with_the_most_spin_Å": 2.77, "neighbours": "4 Si at 2.35 to 2.41 Å and 1 Fe at 2.77 Å", "spin_on_each_atom": {"HSE06": -0.009, "DD-PBE0": -0.002, "r²SCAN": -0.009, "PBEsol": -0.001, "PBEsol on the mesh": 0.005}, "spin_in_its_sphere_in_HSE06": {"s": 0.002, "p": -0.004, "d": 0.002}, "isotropic_a_MHz": {"HSE06": -5.29, "DD-PBE0": -5.02, "r²SCAN": -4.48, "PBEsol": -3.44, "PBEsol on the mesh": -5.22}, "axial_b_MHz": {"HSE06": -0.42, "DD-PBE0": -0.58, "r²SCAN": -0.54, "PBEsol": -0.73, "PBEsol on the mesh": -0.59}, "principal_values_in_HSE06_MHz": [-6.13, -5.11, -4.65], "axis_of_b_in_HSE06": "0.99 0.07 0.12"}, {"nucleus": "²⁹Si", "count": 2, "place_Å": "2.39 1.63 0.38", "from_the_nearest_atom_with_the_most_spin_Å": 2.77, "neighbours": "4 Si at 2.36 to 2.41 Å and 1 Fe at 2.77 Å", "spin_on_each_atom": {"HSE06": -0.006, "DD-PBE0": 0.003, "r²SCAN": -0.003, "PBEsol": 0.004, "PBEsol on the mesh": 0.009}, "spin_in_its_sphere_in_HSE06": {"s": 0.001, "p": -0.003, "d": 0.002}, "isotropic_a_MHz": {"HSE06": -5.01, "DD-PBE0": -5.09, "r²SCAN": -5.01, "PBEsol": -4.49, "PBEsol on the mesh": -5.71}, "axial_b_MHz": {"HSE06": -0.32, "DD-PBE0": -0.51, "r²SCAN": -0.45, "PBEsol": -0.7, "PBEsol on the mesh": -0.55}, "principal_values_in_HSE06_MHz": [-5.65, -4.96, -4.42]}, {"nucleus": "²⁹Si", "count": 1, "place_Å": "-0.36 4.41 0.38", "from_the_nearest_atom_with_the_most_spin_Å": 2.81, "neighbours": "4 Si at 2.35 to 2.39 Å and 1 Fe at 2.81 Å", "spin_on_each_atom": {"HSE06": -0.015, "DD-PBE0": -0.006, "r²SCAN": -0.011, "PBEsol": 0.004, "PBEsol on the mesh": 0.003}, "spin_in_its_sphere_in_HSE06": {"s": 0.001, "p": -0.009, "d": 0.002}, "isotropic_a_MHz": {"HSE06": -3.7, "DD-PBE0": -4.39, "r²SCAN": -3.83, "PBEsol": -4.5, "PBEsol on the mesh": -5.09}, "axial_b_MHz": {"HSE06": 0.7, "DD-PBE0": 0.73, "r²SCAN": 0.82, "PBEsol": 0.63, "PBEsol on the mesh": 0.63}, "principal_values_in_HSE06_MHz": [-4.9, -3.89, -2.3], "axis_of_b_in_HSE06": "0.71 -0.03 -0.71"}, {"nucleus": "²⁹Si", "count": 2, "place_Å": "-3.13 -1.16 -2.39", "from_the_nearest_atom_with_the_most_spin_Å": 4.79, "neighbours": "4 Si at 2.34 to 2.36 Å", "spin_on_each_atom": {"HSE06": 0.011, "DD-PBE0": 0.018, "r²SCAN": 0.019, "PBEsol": 0.015, "PBEsol on the mesh": 0.018}, "spin_in_its_sphere_in_HSE06": {"s": 0.001, "p": 0.006}, "isotropic_a_MHz": {"HSE06": -2.33, "DD-PBE0": -1.22, "r²SCAN": -2.12, "PBEsol": 1.49, "PBEsol on the mesh": -0.2}, "axial_b_MHz": {"HSE06": -0.73, "DD-PBE0": -1.13, "r²SCAN": -1.18, "PBEsol": -0.85, "PBEsol on the mesh": -1.01}, "principal_values_in_HSE06_MHz": [-3.8, -1.64, -1.57], "axis_of_b_in_HSE06": "0.57 0.57 0.59"}, {"nucleus": "²⁹Si", "count": 1, "place_Å": "-1.78 -2.48 1.80", "from_the_nearest_atom_with_the_most_spin_Å": 4.54, "neighbours": "4 Si at 2.34 to 2.36 Å", "spin_on_each_atom": {"HSE06": 0.01, "DD-PBE0": 0.014, "r²SCAN": 0.014, "PBEsol": 0.016, "PBEsol on the mesh": 0.018}, "spin_in_its_sphere_in_HSE06": {"s": 0.001, "p": 0.004, "d": 0.001}, "isotropic_a_MHz": {"HSE06": -2.57, "DD-PBE0": -2.63, "r²SCAN": -3.32, "PBEsol": -3.7, "PBEsol on the mesh": -4.33}, "axial_b_MHz": {"HSE06": -0.58, "DD-PBE0": -0.71, "r²SCAN": -0.73, "PBEsol": -0.7, "PBEsol on the mesh": -0.72}, "principal_values_in_HSE06_MHz": [-3.72, -2.03, -1.94], "axis_of_b_in_HSE06": "0.50 0.71 -0.50"}], "agreement_between_methods": {"about": "Each is against HSE06. The overlap is 1 − Σ|s − s′|/Σ(|s| + |s′|) over all atoms, and is 1 where their spins are the same. The counts and the mean are over the shells above that have a principal value of 5 MHz or more in HSE06, and the mean is of the changes' sizes, in the principal value whose axis lies nearest to that of HSE06's largest.", "DD-PBE0": {"overlap_of_the_atoms'_spins": 0.91, "shells_with_the_same_sign_of_a": "4 of 4", "same_strongest_shell": true, "mean_change_in_the_largest_principal_value_percent": 7}, "r²SCAN": {"overlap_of_the_atoms'_spins": 0.92, "shells_with_the_same_sign_of_a": "4 of 4", "same_strongest_shell": false, "mean_change_in_the_largest_principal_value_percent": 15}, "PBEsol": {"overlap_of_the_atoms'_spins": 0.74, "shells_with_the_same_sign_of_a": "4 of 4", "same_strongest_shell": true, "mean_change_in_the_largest_principal_value_percent": 29}}, "host_crystal": {"space_group": "Fd-3m", "primitive_cell_Å": ["0.0000 2.7221 -2.7221", "-2.7221 -2.7221 0.0000", "0.0000 2.7221 2.7221"], "supercell_matrix": [[-3, -6, -3], [-3, 0, 3], [-3, 0, -3]], "nearest_image_Å": 16.3}, "run_times": ["a rough start in PBEsol or PBEsol+U, an HSE06 relaxation, and the couplings in HSE06 and then in the three other methods, and in PBEsol on a mesh, in VASP (218 atoms): 8,207 s on 32 vCPUs (AMD EPYC)."]}